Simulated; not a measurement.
{"formula": "MoSe2", "space_group": "P6_3/mmc", "property": "point defect", "of": {"defect": "Ta on Mo's site"}, "method": {"name": "HSE06 supercell at one k-point, with the atoms relaxed from where r²SCAN+rVV10 left them after a search in PBEsol, and corrected for its size, with r²SCAN+rVV10's changes of energy in a larger supercell of 114 atoms", "program": "VASP 6.6.1, with our DFT code for the band gap and the permittivities, and pydefect 0.10.1 for the correction", "known_error": "Only two deep acceptors' levels were checked, which were 0.06 and 0.13 eV deeper than measured; those tests had no larger supercell and no relaxation in the hybrid."}, "notes": ["Charges from +1 to −1 were calculated, in a supercell of 54 atoms whose images lie 9.9 Å apart. There, at one mean-value k-point, away from Γ, VASP relaxed ten defect structures with PBEsol, and then, with r²SCAN+rVV10, the best at each charge that the defect held. A relaxation stops, often at its first step in the second functional, once it is predicted to gain under 4 meV more in the first or 8 meV in the second, and that gain is counted. One that runs out of steps may have up to 50 meV left. The size correction (after Kumagai and Oba) uses a static permittivity of 6.8 to 16.4 by axis.", "Where Ta has a partly filled d or f shell, its levels are less sure, since its starting structures and spins are r²SCAN's, and a hybrid too can misplace such a shell.", "Only the nearest neighbours are listed, so longer bonds may be left out."], "caution": "Some of these results are doubtful; see the notes after them.", "structure": {"cell": {"a": 3.305, "c": 13.092}, "sites": [["Mo", "2c", "1/3", "2/3", 0.25], ["Se", "4f", "1/3", "2/3", 0.6234]], "relaxed_in": "r²SCAN+rVV10", "starting_structure": "a calculated one from the Materials Project"}, "values": {"host_band_gap_eV": 1.41, "stable_charges": [0, -1], "transition_levels": [{"charges": "0/-1", "above_valence_band_eV": null, "below_conduction_band_eV": null}]}, "ground_state": {"method": "r²SCAN+rVV10", "program": "our DFT code", "energy_above_hull_meV_per_atom": 0, "magnetic_order": "none"}, "notes_on_the_results": {"notes": ["VASP then relaxed the perfect cell and three of the defect's structures in HSE06, on the same lattice but without dispersion forces. The perfect cell's atoms moved by up to 0.02 Å, which gained 0.18 eV, and the defect's structures were given the same moves beforehand. The valence-band top is the perfect cell's highest level, moved by r²SCAN's step from its k-point to the true top. The gap of 1.41 eV is HSE06's by our DFT code on r²SCAN's structure, plus the 0.02 eV by which relaxing widened it at the cell's k-point.", "A carrier is widely spread in the hybrid. In so small a cell its exchange with itself and the size correction then make its level too deep, so that isn't settled. In our tests such acceptors came out 0.15 to 0.35 eV deeper than measured.", "With r²SCAN+rVV10, VASP also relaxed the states that are stable or nearly so in a larger supercell, of 114 atoms whose images lie 14.4 Å apart, and corrected them likewise. That changed their energies by −0.07 eV at +1, −0.06 eV at 0 and −0.07 eV at −1. HSE06 wasn't run in that cell, and its energies at those charges are given the same changes.", "As the Fermi level rises through the gap, the defect's charge goes from 0 to −1. (0/−1) isn't settled, and came out 0.21 eV above the valence-band top and 1.21 eV below the conduction-band bottom. No positive state was found to be stable in the gap (though the crossing (+1/0) lies only 0.08 eV inside the valence band).", "Counting from the valence-band top, the study from r²SCAN+rVV10's energies, in HSE06's gap of 1.39 eV on r²SCAN's structure, has (0/−1) shallow, about 0.083 eV from the valence-band top by a hydrogen-like model.", "At a charge of 0, with one unpaired electron and 72% of the atoms' spin on seven Mo, it has 6 Se at 2.55 Å, where Mo had 6 Se at 2.51 Å. At a charge of −1, it has 6 Se at 2.55 Å, where Mo had 6 Se at 2.51 Å.", "The defect's own relaxation in HSE06 gained 0.00 eV at +1, 0.00 eV at 0 and 0.00 eV at −1. At a charge of 0 a carrier has a wide orbital, which in so small a cell gains up to 0.12 eV too much by exchange with itself, so it may be bound that much less.", "The following capture's numbers are only for information, and aren't settled, since its level isn't. At a charge of 0 the defect can capture an electron from the conduction-band bottom, which frees 1.21 eV. The atoms then move, by 0.5 amu^½ Å in mass-weighted distance, and give 0.01 eV to phonons, so the emission peaks at 1.20 eV. They relax too little within the cell for the phonons' energy to be told from noise, but by a classical estimate the band is 0.05 eV wide at half its height at 300 K. The two states' parabolas cross 35.8 eV up, which is the classical barrier to capture without light. Any error in HSE06's gap passes into these energies.", "The remaining notes are on the crystal's structure and ground state.", "At its size, the gap in r²SCAN+rVV10 is typically 20 to 40% too narrow, by our tests, and can be under half the real one."]}, "run_times": {"this_property": ["Our DFT code, r²SCAN single point, 2 runs (6 atoms): 9 s (98 k-points) and 13 s (363 k-points) on 4 vCPUs (Intel Xeon).", "Our DFT code, r²SCAN single point with band energies, 3 runs (6 atoms): from 6 s (243 k-points, bands at 4 k-points) to 12 s (98 k-points, bands at 18 k-points) on 4 vCPUs, summing to 26 s.", "Our DFT code, HSE06 single point with band energies (6 atoms, 128 k-points, bands at 3 k-points): 28 s on 16 vCPUs (AMD EPYC).", "Our DFT code, r²SCAN DFPT Γ-point phonons, permittivity and Born charges with their ground state (6 atoms, 300 k-points, 300-point k-mesh for the density and further k-points of its own for the field's response): 25 s on 16 vCPUs (AMD EPYC).", "pydefect, finite-size charge corrections, 16 runs: 2 to 4 s each on 4 vCPUs, summing to 38 s.", "Its runs, timed or not, include those on the perfect crystal, and the semilocal search for the defect's structures."]}}